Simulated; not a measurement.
{"series": "recombinative desorption, as the reaction changes (crystal: Si; face: (001)-2×1; cover of the other sites: none; site: the two atoms of one dimer; a guest atom: with one Ge atom just under the site)", "what_changes": "the reaction", "about": "These values are gathered from the members' own records, and the series may have further members that aren't given here. A pair of members is compared in the methods that have both. The methods disagree on it if two put it in opposite orders, each by more than any stated margin, and it's otherwise too close to tell if one is within that margin. Signs are counted likewise. A percentage is null where the mean size is within the margin. Agreement between methods doesn't show that they're right.", "quantities": [{"quantity": "the largest rise on the whole way from the reactants to the products, any desorption included, in eV", "methods_and_checks": ["Plane-wave PAW DFT on slabs in the DFT code, with no zero-point terms. A learned potential proposed the structures, r²SCAN+rVV10 converged them, and any other method is a single point on those. This sort of step missed our check against measurements. Against 6 measured barriers to the desorption of H₂ from Si, Ge and diamond, and of HCl and HBr from Ge, with zero-point terms added and the lowest of our mechanisms for each, r²SCAN+rVV10 was off by 0.33 eV on average (15% of their mean size), and too high in 4. On the same structures the error was 0.34 eV (15%) in HSE06-D3(BJ), 0.43 eV (19%) in rev-vdW-DF2, 0.49 eV (21%) in RPBE. Of 8 differences over 0.3 eV between those cases, r²SCAN+rVV10 had the right sign in 8, and was off by 0.63 eV (39%) on average. Most of the references rest on desorption peaks with an assumed prefactor, and are uncertain by about 15%. The largest misses, on diamond, are each for one mechanism. RPBE has no dispersion term, so can put a state that dispersion binds, as it does a large adsorbed molecule, far too high. The methods' agreement is therefore also counted without it."], "members": [{"member": "Cl* + H* → HCl(g), at the two atoms of one dimer (Si–Cl and Si–H)", "note": "No saddle was found. Its own record lists a doubt.", "r²SCAN+rVV10": 2.94, "HSE06-D3(BJ)": 2.85, "rev-vdW-DF2": 2.65, "RPBE": 2.41}, {"member": "H* + H* → H₂(g), at the two atoms of one dimer (Si–H and Si–H)", "r²SCAN+rVV10": 2.48, "HSE06-D3(BJ)": 2.44, "rev-vdW-DF2": 2.32, "RPBE": 2.33}], "agreement": {"margin": 0.03, "all methods but RPBE": {"on_each_member's_sign": {"agree": 2, "disagree": 0}, "on_each_pair's_order": {"agree": 1, "disagree": 0}}, "all methods": {"on_each_member's_sign": {"agree": 2, "disagree": 0}, "on_each_pair's_order": {"agree": 1, "disagree": 0}}, "HSE06-D3(BJ) against r²SCAN+rVV10": {"on_each_member's_sign": {"agree": 2, "disagree": 0}, "on_each_pair's_order": {"agree": 1, "disagree": 0}, "mean_difference": -0.065, "mean_absolute_difference_as_percent_of_the_mean_size": 2.4, "mean_absolute_difference_in_changes_between_members_as_percent_of_their_mean_size": 10.9}, "rev-vdW-DF2 against r²SCAN+rVV10": {"on_each_member's_sign": {"agree": 2, "disagree": 0}, "on_each_pair's_order": {"agree": 1, "disagree": 0}, "mean_difference": -0.225, "mean_absolute_difference_as_percent_of_the_mean_size": 8.3, "mean_absolute_difference_in_changes_between_members_as_percent_of_their_mean_size": 28.3}, "RPBE against r²SCAN+rVV10": {"on_each_member's_sign": {"agree": 2, "disagree": 0}, "on_each_pair's_order": {"agree": 1, "disagree": 0}, "mean_difference": -0.34, "mean_absolute_difference_as_percent_of_the_mean_size": 12.5, "mean_absolute_difference_in_changes_between_members_as_percent_of_their_mean_size": 82.6}}}, {"quantity": "the reaction energy, in eV", "methods_and_checks": ["Plane-wave PAW DFT on slabs in the DFT code, with no zero-point terms. A learned potential proposed the structures, r²SCAN+rVV10 converged them, and any other method is a single point on those. This sort of step missed our check against measurements. Against 6 measured barriers to the desorption of H₂ from Si, Ge and diamond, and of HCl and HBr from Ge, with zero-point terms added and the lowest of our mechanisms for each, r²SCAN+rVV10 was off by 0.33 eV on average (15% of their mean size), and too high in 4. On the same structures the error was 0.34 eV (15%) in HSE06-D3(BJ), 0.43 eV (19%) in rev-vdW-DF2, 0.49 eV (21%) in RPBE. Of 8 differences over 0.3 eV between those cases, r²SCAN+rVV10 had the right sign in 8, and was off by 0.63 eV (39%) on average. Most of the references rest on desorption peaks with an assumed prefactor, and are uncertain by about 15%. The largest misses, on diamond, are each for one mechanism. RPBE has no dispersion term, so can put a state that dispersion binds, as it does a large adsorbed molecule, far too high. The methods' agreement is therefore also counted without it."], "members": [{"member": "Cl* + H* → HCl(g), at the two atoms of one dimer (Si–Cl and Si–H)", "note": "Its own record lists a doubt.", "r²SCAN+rVV10": 2.94, "HSE06-D3(BJ)": 2.85, "rev-vdW-DF2": 2.65, "RPBE": 2.32}, {"member": "H* + H* → H₂(g), at the two atoms of one dimer (Si–H and Si–H)", "r²SCAN+rVV10": 2.08, "HSE06-D3(BJ)": 2.02, "rev-vdW-DF2": 1.8, "RPBE": 1.65}], "agreement": {"margin": 0.03, "all methods but RPBE": {"on_each_member's_sign": {"agree": 2, "disagree": 0}, "on_each_pair's_order": {"agree": 1, "disagree": 0}}, "all methods": {"on_each_member's_sign": {"agree": 2, "disagree": 0}, "on_each_pair's_order": {"agree": 1, "disagree": 0}}, "HSE06-D3(BJ) against r²SCAN+rVV10": {"on_each_member's_sign": {"agree": 2, "disagree": 0}, "on_each_pair's_order": {"agree": 1, "disagree": 0}, "mean_difference": -0.075, "mean_absolute_difference_as_percent_of_the_mean_size": 3.0, "mean_absolute_difference_in_changes_between_members_as_percent_of_their_mean_size": 3.5}, "rev-vdW-DF2 against r²SCAN+rVV10": {"on_each_member's_sign": {"agree": 2, "disagree": 0}, "on_each_pair's_order": {"agree": 1, "disagree": 0}, "mean_difference": -0.285, "mean_absolute_difference_as_percent_of_the_mean_size": 11.4, "mean_absolute_difference_in_changes_between_members_as_percent_of_their_mean_size": 1.2}, "RPBE against r²SCAN+rVV10": {"on_each_member's_sign": {"agree": 2, "disagree": 0}, "on_each_pair's_order": {"agree": 1, "disagree": 0}, "mean_difference": -0.525, "mean_absolute_difference_as_percent_of_the_mean_size": 20.9, "mean_absolute_difference_in_changes_between_members_as_percent_of_their_mean_size": 22.1}}}]}